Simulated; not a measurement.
{"formula": "Ag3AsSe4", "space_group": "Pmn2_1", "property": "self-trapping of a carrier as a small polaron", "of": {"carrier": "electron"}, "method": {"name": "r²SCAN+rVV10 supercell at one k-point, searched from several distortions in PBEsol, with the carrier's self-interaction avoided by taking its energy from an orbital of the distorted, neutral cell and its forces from a run with a twentieth of it, and corrected for the cell's size", "program": "VASP 6.6.1, with our DFT code for the permittivities, and pydefect 0.10.1 for the correction", "known_error": "In 34 cases in oxides and halides, of which only three were free holes, it agreed with measurement on whether a carrier traps itself."}, "notes": ["A starting distortion around a single atom was calculated for Ag and As, and for no other element.", "The remaining notes are on the crystal's structure and ground state.", "r²SCAN+rVV10 puts Cu's and Ag's filled d levels too high, so such a compound's gap is typically 0.6 to 1.1 eV too narrow, and can close."], "values": {"trapping_energy_eV": 0.0}, "structure": {"cell": {"a": 7.97, "b": 7.409, "c": 6.664}, "sites": [["Ag", "2a", 0, 0.1627, 0], ["Ag", "4b", 0.2001, 0.2792, 0.3701], ["As", "2a", 0, 0.7996, 0.3993], ["Se", "2a", 0, 0.0755, 0.5756], ["Se", "2a", 0, 0.8132, 0.0466], ["Se", "4b", 0.2354, 0.6292, 0.4978]], "relaxed_in": "r²SCAN+rVV10", "starting_structure": "a guess, made by putting other elements into another crystal's structure, and relaxing or resizing it with learned potentials"}, "ground_state": {"method": "r²SCAN+rVV10", "program": "our DFT code", "energy_above_hull_meV_per_atom": 39, "magnetic_order": "none"}, "notes_on_the_results": {"notes": ["The supercell has 48 atoms, and its images lie 10.0 Å apart. In that cell, at one mean-value k-point, away from Γ, VASP relaxed four starting distortions with PBEsol, in which none bound the electron, and then the likeliest of them with r²SCAN+rVV10. In r²SCAN+rVV10, at that k-point, the undistorted cell's lowest empty orbital is 63% on Se, 19% on As and 18% on Ag, counting only what lies within spheres about the atoms, which would miss much of it if it is s-like. The electron's level is the energy of the lowest empty orbital of the distorted, neutral cell.", "A localised electron is only metastable, and costs 0.36 eV more than a free one at the conduction-band bottom. So the trapping energy is given as 0. Its level lies 0.04 eV above that edge, and the distortion costs 0.32 eV.", "19% of its orbital is on one Se, with 32% in all on three more Se and 14% on one As, up to 4.5 Å away. The first Se's bond to As, of 2.36 Å, lengthens by 0.17 Å, and its 3 bonds to Ag, of 2.63 to 2.79 Å, shorten by between 0.02 and 0.09 Å. The Se moves 0.24 Å relative to those neighbours.", "These energies already include pydefect's correction for the cell's small size, mostly for the ions' polarisation beyond it. It lowers the electron's energy by 0.03 eV and deepens its level by 0.06 eV, but those parts depend on the supercell, and only the totals belong to the crystal. The correction uses a high-frequency permittivity of 9.5 to 10.3 by axis, and a static permittivity of 11.7 to 12.9 by axis, from our DFT code's perturbation theory with r²SCAN. That functional gives this crystal a direct gap of only 0.43 eV, so the permittivity is a rough one, from a coarse k-mesh that avoids the points of high symmetry.", "The remaining notes are on the crystal's structure and ground state.", "An estimate puts this formula's other structure higher. It rests on a stored DFT result in our DFT code's r²SCAN, shifted by a fit to the scale of our DFT code's r²SCAN+rVV10. Only the shift depends on a structure that a learned potential relaxed."]}, "run_times": {"this_property": ["Our DFT code, r²SCAN single point, 2 runs (16 atoms): 28 s (36 k-points) and 65 s (120 k-points) on 4 vCPUs (AMD EPYC).", "Our DFT code, r²SCAN single point with band energies (16 atoms, 72 k-points, bands at 94 k-points): 37 s on 16 vCPUs (AMD EPYC).", "Our DFT code, r²SCAN single point with band energies (16 atoms, 72 k-points, bands at 11 k-points): 51 s on 4 vCPUs (AMD EPYC).", "Our DFT code, r²SCAN DFPT permittivity and Born charges with their ground state (16 atoms, 36 k-points): 11 min on 16 vCPUs (AMD EPYC).", "Our DFT code, r²SCAN DFPT Γ-point phonons with their ground state (16 atoms, 36 k-points): 92 min on 16 vCPUs (AMD EPYC).", "pydefect, finite-size charge corrections: 3 s on 4 vCPUs (AMD EPYC)."]}}